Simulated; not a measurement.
{"formula": "Mg8Rh2Au", "space_group": "C2/m", "property": "plasma frequency and Fermi velocity", "method": {"name": "r²SCAN", "program": "The DFT code and BoltzTraP2 26.3.1", "known_error": "In our tests on 28 metals, its plasma frequencies missed the measured ones by 13% in the median and were mostly too high, most of all in the magnets Fe and FeSn, at 1.7 and 2.6 times the measured."}, "notes": ["BoltzTraP2 interpolated the bands from 783 irreducible k-points. The sums over the Fermi surface are at 300 K, without spin–orbit coupling. The plasma frequency is Drude's, unscreened. All electrons are taken to have one mean free path λ, which isn't calculated. Correlations that make electrons heavier are left out."], "structure": {"cell": {"a": 14.421, "b": 4.438, "c": 6.723, "beta": 112.88}, "sites": [["Mg", "4i", 0.1193, 0, 0.4507], ["Mg", "4i", 0.1751, 0, 0.9194], ["Mg", "4i", 0.3357, 0, 0.7726], ["Mg", "4i", 0.4653, 0, 0.2636], ["Rh", "4i", 0.2951, 0, 0.3449], ["Au", "2a", 0, 0, 0]], "relaxed_in": "r²SCAN", "starting_structure": "a calculated one from the Alexandria database"}, "values": {"plasma_frequency_eV": 4.88, "rms_fermi_velocity_1e5_m_per_s": 7.1, "resistivity_times_mean_free_path_1e-16_ohm_m2": 15.4, "lowest_plasma_frequency_eV": 4.67, "highest_plasma_frequency_eV": 5.15, "resistivity_times_mean_free_path_along_best_axis_1e-16_ohm_m2": 14.0, "resistivity_times_mean_free_path_along_worst_axis_1e-16_ohm_m2": 16.3}, "ground_state": {"method": "r²SCAN", "program": "dft", "energy_above_hull_meV_per_atom": 26, "magnetic_order": "none"}, "notes_on_the_results": {"notes": ["The plasma frequency is 5.15 eV along b, 4.82 normal to the ab plane and 4.67 along a, with a root mean square of 4.88. On their own k-mesh, these sums have 0.33 states per eV and atom at the Fermi level.", "The resistivity times λ is 14.0 × 10⁻¹⁶ Ω m² along b, 16.2 at 14° from the normal to the bc plane and 16.3 at 14° from c, with a harmonic mean of 15.4."]}, "run_times": {"this_property": ["r²SCAN single point with band energies, 5 runs (11 atoms, 243 k-points): from 11 s (bands at 121 k-points) to 20 s (bands at 783 k-points) on 16 vCPUs (AMD EPYC), summing to 73 s.", "BoltzTraP2, band interpolation and Boltzmann transport, 3 runs (11 atoms, 6 bands): from 7 s (282 irreducible k-points) to 10 s (783 irreducible k-points) on 4 vCPUs (AMD EPYC), summing to 25 s.", "Together these used 21 vCPU-minutes."]}}